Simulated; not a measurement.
{"step": "SiHN(C(CH3)(NCH3))(CH3)* → Me-amd* + SiH*", "abbreviations": {"Me-amd": "N,N'-dimethylacetamidinate, C4H9N2"}, "face": "Ir(111)", "about": "Part of a network of reactions for the thermal atomic layer deposition of Ir on itself. The slab was cut from the crystal at rev-vdW-DF2's lattice (a = 3.859 Å), and is 11.1 Å thick, with its lowest 67% of atoms held. In rev-vdW-DF2's tests of this slab with Cl, CO and an adatom, a finer k-mesh than the energies' moved an energy of adsorption by up to 0.02 eV (1.0%), a wider cell (where the site was the same) by 0.05 eV (2.3%), and more held layers by 0.06 eV (2.9%), where the percentages are of those energies' mean size.", "method": "Plane-wave PAW DFT in our DFT code. rev-vdW-DF2 made the structures and vibrations, from starts that learned potentials proposed, and r²SCAN+rVV10, optB88-vdW and RPBE are single points on those structures. optB88-vdW is close kin to rev-vdW-DF2, so their agreement shows little, and RPBE has no dispersion, so it binds large fragments too weakly. A star marks what is adsorbed. Each fragment is alone in its cell on a clean face, where a film that grows is crowded and rough. Energies are electronic, with no zero-point energy unless they say so. The slab is Ir96, with its lowest 64 atoms held, in a cell of 1.03 nm² by 30 Å, with a dipole correction. Its k-mesh is 2×2 shifted for structures and 3×3 shifted for energies, which are extrapolated from a Gaussian smearing of 0.2 eV. Each energy had a search for lower electronic states. rev-vdW-DF2's also tested for a magnet, and the other methods have spin only where it found one. Wavenumbers are with the slab held still, so by the reduced mass the stretch of a bond to one of its atoms is too low, by up to about half where that atom is much the lighter. Reactants and products are each at their lowest found, and apart, from runs that aren't among those timed here. Atoms count as bonded within 1.22 times the sum of their covalent radii plus 0.1 Å, and hollows of different stacking aren't told apart.", "search": "The learned potential PET-MAD began 18 scans and 40 guesses with the bonds half made, and refined the lowest, which it also tried at 24 other places. Another learned potential climbed from 32 copies of the lowest tops. DFT tried 3 of the lowest paths, and a lower one may exist. Moves between sites and conformers are taken to be faster than the step. One calculator jumped between all these structures, which is the likely cause of any warning on its trajectory's energy.", "known_errors": ["Against 15 barriers of small molecules on Ru, Rh, Ir and NiAl, derived from measurements (three are those of functionals that match molecular beams, one of them RPBE), the mean absolute error was 0.41 eV (46% of the mean size) in rev-vdW-DF2, 0.50 (55%) in r²SCAN+rVV10, 0.35 (39%) in optB88-vdW and 0.16 (18%) in RPBE. On average rev-vdW-DF2 put the 7 from the gas 0.56 eV (77%) too low, the 5 splittings on the surface 0.29 eV (31%) too low and the 3 recombinations 0.28 eV (22%) too high. In rev-vdW-DF2, 29 differences between them of over 0.2 eV (0.87 on average) were 58% off, and 86% had the right sign. So rev-vdW-DF2 missed our pass mark (0.2 eV and 25%, with differences under 50% off and 85% right in sign). RPBE met it. Trends between faces are barely tested. No measured case had a halogen, a precursor or a large ligand, or was on Mo or a silicide.", "A random 162 steps were searched again on PET-MAD alone, about three times as hard and from another seed. In rev-vdW-DF2 its top was over 0.1 eV lower (about 14% of a typical barrier) in 24, and that much higher in 11. Only 10 of the lower ones were converged saddles that lead to the products, and those were at most 0.5 eV lower.", "As a test of the program alone, VASP made r²SCAN+rVV10 single points on the same structures for 1099 steps of smaller fragments without spin. Its barriers differed from our DFT code's by a mean 0.004 eV (0.6% of their mean size), and by at most 0.03."], "outcome": "The top is a saddle that was converged on DFT's forces, with a negative curvature along its mode. DFT relaxations from its two sides gave the structures before and after it. Those could stop at 0.05 eV/Å, so either may be a shelf and no true minimum.", "top_above_the_reactants_eV": {"rev-vdW-DF2": 0.23, "r²SCAN+rVV10": 0.26, "optB88-vdW": 0.23, "RPBE": 0.21, "range": "0.05 eV, 22% of their mean size (0.03 eV without RPBE)"}, "reaction_energy_eV": {"rev-vdW-DF2": -0.28, "r²SCAN+rVV10": -0.31, "optB88-vdW": -0.28, "RPBE": -0.41, "range": "0.13 eV, 41% of their mean size (0.03 eV without RPBE)", "signs": "agree"}, "rates": {"about": "By transition-state theory, at kT/h over the highest in free energy of the top and the two sides, with no tunnelling, diffusion or count of equivalent paths. Where two fragments meet, a constant is per site, and is to be multiplied by both coverages. The adsorbate's atoms vibrate harmonically on a rigid slab, with imaginary modes and those under 50 cm⁻¹ raised to that, which understates the entropy of what is loosely bound.", "°C": [200, 300, 400], "forward": {"rev-vdW-DF2_zero_point_change_to_the_top_eV": -0.03, "rev-vdW-DF2_prefactor_over_the_top_at_300_°C_per_s": "1.2e+13", "log10_rate_constant_per_s": {"rev-vdW-DF2": [10.9, 11.4, 11.6], "r²SCAN+rVV10": [10.6, 11.0, 11.4], "optB88-vdW": [10.9, 11.3, 11.6], "RPBE": [11.2, 11.5, 11.8], "range": [0.6, 0.5, 0.4], "range_without_RPBE": [0.3, 0.4, 0.2]}}, "backward": {"rev-vdW-DF2_zero_point_change_to_the_top_eV": 0.0, "rev-vdW-DF2_prefactor_over_the_top_at_300_°C_per_s": "2.7e+12", "log10_rate_constant_per_s": {"rev-vdW-DF2": [7.1, 8.0, 8.7], "r²SCAN+rVV10": [6.4, 7.4, 8.2], "optB88-vdW": [7.1, 8.0, 8.7], "RPBE": [5.9, 7.0, 7.8], "range": [1.2, 1.0, 0.9], "range_without_RPBE": [0.7, 0.6, 0.5]}}}, "in_rev-vdW-DF2": {"apart": {"SiHN(C(CH3)(NCH3))(CH3)*": "N to 1 Ir (×2); Si to 3 Ir", "Me-amd*": "N to 1 Ir (×2)", "SiH*": "Si to 3 Ir"}, "along_the_path": {"before": {"eV_against_the_top_on_the_structures_mesh": -0.2, "parting_N11–Si16_Å": 1.94, "bonded": "N to 1 Ir (×2); Si to 3 Ir"}, "top": {"eV_against_the_top_on_the_structures_mesh": 0.0, "parting_N11–Si16_Å": 2.37, "bonded": "N to 1 Ir (×2); Si to 3 Ir"}, "after": {"eV_against_the_top_on_the_structures_mesh": -0.39, "parting_N11–Si16_Å": 3.35, "bonded": "N to 1 Ir (×2); Si to 3 Ir"}}, "at_the_top": {"bonds_to_the_slab_Å": {"N5–Ir(s)": [2.08], "N11–Ir(s)": [2.13], "Si16–Ir(s)": [2.28, 2.29, 2.77]}, "own_bonds_Å": {"C1–N5": 1.47, "N5–C6": 1.32, "C6–C7": 1.51, "C6–N11": 1.38, "N11–C12": 1.48, "N11–Si16": 2.37, "Si16–H17": 1.5}, "bader_charge_e": 0.9, "bader_charges_e": {"C1": 0.31, "N5": -1.06, "C6": 0.98, "C7": 0.02, "N11": -1.07, "C12": 0.3, "Si16": 1.8}, "work_function_eV": {"clean": 5.75, "with_it": 3.98}, "d_band_centre_of_the_bonded_atoms_when_clean_eV": -2.13, "largest_move_of_a_slab_atom_Å": 0.11, "wavenumbers_cm-1": "208i 52 86 103 118 146 175 232 263 269 289 296 328 400 415 472 501 516 552 605 619 805 952 1001 1010 1074 1082 1096 1113 1125 1291 1353 1370 1391 1402 1413 1421 1426 1441 1465 1520 2074 2904 2908 2955 2964 2968 2986 3002 3015 3095", "structure_Å": "C1 0.00 0.00 2.95; H2 0.77 0.49 2.34; H3 -0.78 0.75 3.17; H4 0.48 -0.34 3.88; N5 -0.55 -1.13 2.18; C6 -1.14 -2.11 2.84; C7 -1.44 -1.99 4.31; H8 -0.83 -2.70 4.90; H9 -1.26 -0.98 4.69; H10 -2.49 -2.23 4.49; N11 -1.50 -3.28 2.21; C12 -2.40 -4.18 2.97; H13 -2.49 -5.12 2.41; H14 -3.41 -3.74 3.05; H15 -2.00 -4.40 3.97; Si16 0.44 -4.57 1.80; H17 0.69 -4.73 3.27; Ir(s) -0.45 -0.94 0.11; Ir(s) -1.82 -3.29 0.10; Ir(s) -0.49 -5.73 0.05; Ir(s) 2.31 -5.68 0.08; Ir(s) 0.99 -3.26 0.02"}}, "run_times": ["a search for a fragment's poses with the learned potential PET-MAD (113 atoms): 889 s on 16 vCPUs (AMD EPYC).", "a search for a step's saddles with the learned potential PET-MAD (113 atoms): 1,067 s on 16 vCPUs (AMD EPYC).", "rev-vdW-DF2 search for a saddle and its ends in our DFT code, with the learned potential PET-MAD choosing the steps (113 atoms): 983 s on 16 vCPUs (AMD EPYC).", "rev-vdW-DF2 relaxation of a slab in our DFT code (96 atoms): 58 s on 16 vCPUs (AMD EPYC).", "rev-vdW-DF2 single point on a slab in our DFT code, with a search for lower electronic states, 3 runs (96 to 113 atoms): 37 to 489 s each on 16 vCPUs (AMD EPYC).", "r²SCAN+rVV10 single point on a slab in our DFT code, with a search for lower electronic states, 2 runs (96 to 113 atoms): 276 to 329 s each on 16 vCPUs (AMD EPYC).", "optB88-vdW single point on a slab in our DFT code, with a search for lower electronic states, 2 runs (96 to 113 atoms): 70 to 233 s each on 16 vCPUs (AMD EPYC, Intel Xeon).", "RPBE single point on a slab in our DFT code, with a search for lower electronic states, 2 runs (96 to 113 atoms): 52 to 271 s each on 16 vCPUs (AMD EPYC, Intel Xeon).", "searches for saddles and their ends with a learned potential, and not DFT (113 atoms): 14 s on one shared H100.", "rev-vdW-DF2 force constants of an adsorbate by finite differences in our DFT code, 3 runs (113 atoms): 988 to 1,085 s each on 16 vCPUs (AMD EPYC, Intel Xeon)."]}